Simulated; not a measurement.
{"formula": "Mn2P3O10", "space_group": "P-1", "property": "magnetic ground state among collinear orders", "method": {"name": "r²SCAN+U (U = 1.7 eV on Mn)", "program": "dft", "known_error": "On oxides and halides with a U in our tests, it told rightly whether a magnet has a net moment or is an antiferromagnet in 158 of 184, missed measured ordered moments by 0.3 μB on average, and gave an order to 10 of 11 that really have none. Its competing phases and elements may have used any of our builds. Put on one zero, their energies agreed within 0.13 meV per atom in nine of ten, but about one magnetic run in fifty ended in another state."}, "notes": ["The moments are spins alone, and a site's is that within a sphere whose radius is about 0.4 of its atom's shortest bond.", "A label such as Mn1 counts that element's sites, in the structure's order.", "In our tests on oxides, the gap in r²SCAN with a U missed measured ones by 0.5 eV on average, and was about as often too wide as too narrow."], "caution": "Some of these results are doubtful; see the notes after them.", "structure": {"cell": {"a": 7.787, "b": 8.437, "c": 8.474, "alpha": 62.84, "beta": 70.95, "gamma": 72.26}, "sites": [["Mn", "2i", 0.0164, 0.2117, 0.2359], ["Mn", "2i", 0.4801, 0.741, 0.7995], ["P", "2i", 0.1887, 0.1017, 0.5668], ["P", "2i", 0.2262, 0.1051, 0.8895], ["P", "2i", 0.2949, 0.4064, 0.906], ["O", "2i", 0.0272, 0.181, 0.4743], ["O", "2i", 0.0733, 0.1194, 0.0496], ["O", "2i", 0.1268, 0.1743, 0.7272], ["O", "2i", 0.1332, 0.5369, 0.8329], ["O", "2i", 0.207, 0.8918, 0.6629], ["O", "2i", 0.2466, 0.3024, 0.1183], ["O", "2i", 0.3501, 0.2515, 0.8278], ["O", "2i", 0.3507, 0.9268, 0.9137], ["O", "2i", 0.3686, 0.1577, 0.4551], ["O", "2i", 0.4667, 0.4794, 0.8586]], "relaxed_in": "r²SCAN+U (U = 1.7 eV on Mn)", "starting_structure": "a calculated one from the Alexandria database"}, "values": {"magnetic_order": "ferromagnetic", "kind_of_order_is_decided_in_this_method": true, "net_moment_μB_per_formula_unit": 9.0, "magnetisation_T": 0.46, "site_moments_μB": {"Mn1": 3.4, "Mn2": 4.1, "O4": 0.05}, "list_of_orders_from_another_structure_or_filling": [{"order": "parallel spins", "energy_meV_per_magnetic_atom": 0}, {"order": "spins opposed in none of the Mn–Mn pairs at 3.81 Å, half at 4.29 Å and none at 6.31 Å", "energy_meV_per_magnetic_atom": 2.5}, {"order": "spins opposed in none of the Mn–Mn pairs at 3.81 Å, none at 4.29 Å and all at 6.31 Å", "energy_meV_per_magnetic_atom": 2.9}, {"order": "spins opposed in none of the Mn–Mn pairs at 3.81 Å, all at 4.29 Å and none at 6.31 Å", "energy_meV_per_magnetic_atom": 5.4}, {"order": "spins opposed in all of the Mn–Mn pairs at 3.81 Å, all at 4.29 Å and none at 6.31 Å", "energy_meV_per_magnetic_atom": 109}]}, "ground_state": {"method": "r²SCAN+U", "program": "dft", "energy_above_hull_meV_per_atom": 43}, "notes_on_the_results": {"notes": ["By their coarse meshes of k-points, the list's energies can be several meV off.", "The runs in the list of orders had another structure, spin state or filling of the orbitals than the ground state, so their energies don't measure the coupling of its spins.", "The crystal's relaxation began in space group C2/c with 30 atoms in the primitive cell, and didn't keep that symmetry.", "This is the lowest state found from 12 collinear starts. The list's distances and energies, per Mn, are from rougher runs with fewer k-points, on the structure to which parallel spins first relaxed. With the two compared states relaxed and with the full k-points, the best other state of short period (spins opposed in none of the pairs at 3.81 Å, all at 4.29 Å and all at 6.31 Å) lies 5.1 meV per Mn higher. An order that turns over less often, as with two layers up and two down, or unevenly, as with one spin in four, lies closer to parallel spins, at +4.7 meV per Mn with the full k-points, but isn't counted as the best other state. The list leaves out further states, from +9.4 up.", "Parallel spins gain 76 meV per Mn by a distortion that changes the crystal's symmetry, to which an opposed order led.", "Another order, which lay 2.5 meV per Mn above parallel spins in the rougher runs, has no final run on this state's structure. So their lead may be smaller.", "The electrons with a U may settle in several states, and this is the lowest that a search found in this cell."]}}